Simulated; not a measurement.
{"formula": "GaSe", "space_group": "P-6m2", "property": "infrared spectrum", "method": {"name": "r²SCAN+rVV10, from the harmonic vibrations at Γ and the Born charges, with the response to a field in r²SCAN", "program": "dft", "known_error": "In our tests of r²SCAN on 200 measured infrared and Raman lines of 41 crystals, half of the frequencies were within 1.6% and nine in ten within 7%, soft ones worst, but no intensity was compared with a measurement."}, "notes": ["By symmetry, the optical modes are 4A1′ + 4E″, seen in Raman spectra alone; 3A2″, seen in infrared spectra alone; and 3E′, seen in both Raman and infrared spectra.", "The lines are at their harmonic, transverse frequencies. Stability away from Γ wasn't calculated. Only some are described one by one, mostly the strongest. Intensities are areas, averaged over directions and for a mole of the formula as it's written. A relative one has the largest as 100, and is null where symmetry forbids the line. Brackets give the direction of the field that is absorbed. Only the main shares of the kinetic energy are given. A line with no motion named may still stretch bonds.", "The remaining notes are on the crystal's structure and ground state.", "The gap in r²SCAN+rVV10 is typically 20 to 30% too narrow, by our tests."], "caution": "Some of these results are doubtful; see the notes after them.", "structure": {"cell": {"a": 3.755, "c": 16.064}, "sites": [["Ga", "2g", 0, 0, 0.0757], ["Ga", "2h", "1/3", "2/3", 0.4243], ["Se", "2g", 0, 0, 0.3523], ["Se", "2i", "2/3", "1/3", 0.1477]], "relaxed_in": "r²SCAN+rVV10", "starting_structure": "a measured one from the Crystallography Open Database"}, "values": {"infrared_active_lines": 6, "strongest_line_cm-1": 213, "its_intensity_km_per_mol": 225, "total_intensity_km_per_mol": 282, "highest_polar_longitudinal_frequency_cm-1": 252, "lines": [{"frequency_cm-1": 19, "symmetry": "E′ (⊥ c)", "relative_intensity": 0, "raman_active": true, "kinetic_energy": "Se 52%, Ga 48%"}, {"frequency_cm-1": 213, "symmetry": "E′ (⊥ c)", "relative_intensity": 100, "raman_active": true, "kinetic_energy": "Ga 53%, Se 47%", "motion": "stretches Ga–Se"}, {"frequency_cm-1": 214, "symmetry": "E′ (⊥ c)", "relative_intensity": 16, "raman_active": true, "kinetic_energy": "Ga 52%, Se 48%", "motion": "stretches Ga–Se"}, {"frequency_cm-1": 239, "symmetry": "A2″ (∥ c)", "relative_intensity": 9, "raman_active": false, "kinetic_energy": "Ga 53%, Se 47%"}, {"frequency_cm-1": 310, "symmetry": "A1′", "relative_intensity": null, "raman_active": true, "kinetic_energy": "Ga 85%, Se 15%"}], "all_absorbing_lines_cm-1": [19, 35, 213, 214, 239, 247], "their_relative_intensities": [0, 0, 100, 16, 9, 0]}, "measured": ["The measured highest Raman-active phonon that isn't an LO mode is 308 cm⁻¹, by Raman spectroscopy, on a bulk crystal (quoted by Rakhlin et al., arXiv:2310.01979, 2023).", "A measured frequency includes anharmonicity, which a harmonic one leaves out, and a mode that the measurement doesn't see can lie higher."], "ground_state": {"method": "r²SCAN+rVV10", "program": "dft", "energy_above_hull_meV_per_atom": 0, "magnetic_order": "none"}, "notes_on_the_results": {"notes": ["The Born charges, as means over directions and each element's atoms, are 1.78 for Ga and −1.78 for Se.", "The lowest vibration at Γ, at 19 cm⁻¹, is too near zero to tell whether the crystal would distort."]}, "run_times": {"this_property": ["r²SCAN+rVV10 finite-difference Γ-point phonons with their ground state (8 atoms, 128 k-points): 60 s on 16 vCPUs (AMD EPYC).", "r²SCAN DFPT permittivity and Born charges with their ground state (8 atoms, 128 k-points, 784-point k-mesh for the field's response in a reduced basis): 3.6 min on 16 vCPUs (Intel Xeon).", "Together these used 74 vCPU-minutes."]}}